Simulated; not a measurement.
{"formula": "Ti4Rh3Cu4", "space_group": "Immm", "property": "magnetic ground state among collinear orders", "method": {"name": "r²SCAN", "program": "dft", "known_error": "On metals with no moment on V to Ni or in an f shell in our tests, it told rightly whether a magnet has a net moment or is an antiferromagnet in 4 of 7, gave moments to 7 of 18 that have no magnetic order, and made weak magnets' moments several times too large. Its competing phases and elements may have used any of our builds. Put on one zero, their energies agreed within 0.13 meV per atom in nine of ten, but about one magnetic run in fifty ended in another state."}, "notes": ["The moments are spins alone, and a site's is that within a sphere whose radius is about 0.4 of its atom's shortest bond.", "A label such as Ti2 counts that element's sites, in the structure's order."], "caution": "Some of these results are doubtful; see the notes after them.", "structure": {"cell": {"a": 2.941, "b": 3.417, "c": 30.14}, "sites": [["Ti", "4i", 0, 0, 0.182], ["Ti", "4i", 0, 0, 0.4504], ["Rh", "2a", 0, 0, 0], ["Rh", "4i", 0, 0, 0.3608], ["Cu", "4i", 0, 0, 0.0925], ["Cu", "4i", 0, 0, 0.2694]], "relaxed_in": "r²SCAN", "starting_structure": "a calculated one from the Alexandria database"}, "values": {"magnetic_order": "antiferromagnetic", "kind_of_order_is_decided_in_this_method": true, "net_moment_μB_per_formula_unit": 0.0, "site_moments_μB": {"Ti2": [0.25, -0.25]}, "list_of_orders": [{"order": "the ground state's order (spins opposed in none of the Ti2–Ti2 pairs at 2.99 Å, all at 3.42 Å and half at 12.27 Å)", "energy_meV_per_magnetic_atom": -5.8}, {"order": "spins opposed in all of the Ti2–Ti2 pairs at 2.99 Å, none at 3.42 Å and all at 12.27 Å", "energy_meV_per_magnetic_atom": -4.6}, {"order": "spins opposed in all of the Ti2–Ti2 pairs at 2.99 Å, none at 3.42 Å and none at 12.27 Å", "energy_meV_per_magnetic_atom": -3.9}, {"order": "no moments", "energy_meV_per_magnetic_atom": 0}]}, "ground_state": {"method": "r²SCAN", "program": "dft", "energy_above_hull_meV_per_atom": 25}, "notes_on_the_results": {"notes": ["By their coarse meshes of k-points, the list's energies can be several meV off.", "Spins are parallel out to 2.99 Å, and opposed in all of the Ti2–Ti2 pairs at 3.42 Å and in none at 4.20 Å. The spins form alternating (011) layers, 3.4 Å apart. Only some starts reach its moments, and DFT often gives such a metal moments that the real one lacks, so this one's may not be real.", "This is the lowest state found from 12 collinear starts. The list's distances and energies, per magnetic atom, are from rougher runs with fewer k-points, on the structure relaxed from parallel spins. With the two compared states relaxed and with the full k-points, this state lies 5.3 meV per magnetic atom below the state without moments. The atoms that count as magnetic here are half of the Ti."]}}